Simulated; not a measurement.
{"formula": "Tl2PbHgCl4", "space_group": "C2/m", "property": "spin–orbit splittings at the band edges", "method": {"name": "r²SCAN with spin–orbit coupling", "program": "dft", "known_error": "In our tests on 11 semiconductors with no atom heavier than tellurium, r²SCAN's split-off energies were typically 5% under the measured ones (in Carrier and Wei, arXiv:cond-mat/0403409), while its gaps are usually too narrow, and its spin splittings have had only one test against measurement (Sakano et al., arXiv:1205.3005)."}, "notes": ["The bands, and so the gap, were made self-consistent with spin–orbit coupling, with no atom moved.", "The crystal has an inversion, which with time reversal keeps every level twofold, so no band's spins are split.", "Coordinates of k are in the reciprocal axes of the conventional cell.", "The remaining notes are on the crystal's structure and ground state.", "Without spin–orbit coupling, the gap in r²SCAN+rVV10 of a halide of Tl or Pb is typically about 10% too narrow.", "With spin–orbit coupling a gap in r²SCAN+rVV10 is usually too narrow, so it needn't be nearer the real one than the gap without."], "values": {"r²SCAN_gap_without_the_coupling_eV": 2.06, "r²SCAN_gap_with_the_coupling_eV": 1.85, "valence_top_at": "Γ", "conduction_bottom_at": "zone-boundary point k = (1, 0, 0)", "valence_spin_splitting_meV": 0, "valence_spin_splitting_coefficient_α_eV_Å": 0, "conduction_spin_splitting_meV": 0, "conduction_spin_splitting_coefficient_α_eV_Å": 0}, "structure": {"cell": {"a": 12.829, "b": 4.393, "c": 8.941, "beta": 110.38}, "sites": [["Tl", "4i", 0.1924, 0, 0.7017], ["Pb", "2a", 0, 0, 0], ["Hg", "2d", 0, 0.5, 0.5], ["Cl", "4i", 0.1491, 0, 0.3241], ["Cl", "4i", 0.3725, 0, 0.0634]], "relaxed_in": "r²SCAN+rVV10", "starting_structure": "a calculated one from the Alexandria database"}, "ground_state": {"method": "r²SCAN+rVV10", "program": "dft", "energy_above_hull_meV_per_atom": 52, "magnetic_order": "none"}, "notes_on_the_results": {"notes": ["Without the coupling, neither edge is a threefold level that lies clear of the other bands, so no split-off energy is given."]}, "run_times": {"this_property": ["r²SCAN single point, 2 runs (8 atoms): 4 s (36 k-points) and 9 s (200 k-points) on 4 vCPUs (AMD EPYC).", "r²SCAN single point with band energies, 2 runs (8 atoms, 36 k-points): 6 s (bands at 28 k-points) and 10 s (bands at 98 k-points) on 4 vCPUs (AMD EPYC).", "r²SCAN+SOC single point with band energies (8 atoms, 36 k-points, with a search for the band edges over many further k-points): 13 s on 16 vCPUs (Intel Xeon).", "Together these used 5.4 vCPU-minutes."]}}